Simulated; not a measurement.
{"formula": "Am2Sn2O7", "space_group": "Fd-3m", "property": "magnetic ground state among collinear orders", "method": {"name": "r²SCAN", "program": "dft", "known_error": "On compounds of Ce, Yb and the actinides in our tests, it told rightly whether a magnet has a net moment or is an antiferromagnet in 29 of 41, and gave moments to 30 of 43 that have no magnetic order."}, "notes": ["The moments are spins alone, and a site's is that within a sphere whose radius is about 0.4 of its atom's shortest bond.", "A label such as O1 counts that element's sites, in the structure's order.", "The values with spin–orbit coupling rest on a further run, with no atom moved and the spins started along c. All the others leave it out.", "Nearly all the compounds of Am from which the hull is built are copies of like elements' compounds, so a missing competing phase is likelier than usual.", "A partly filled 5f shell has several states in r²SCAN, and a calculation can end in one that is up to 0.1 eV per atom above the lowest, with another gap and another ranking of the magnetic orders. In our tests against measurement, r²SCAN bound trivalent americium too weakly, by about 0.8 eV for each Am atom, and tetravalent by 0.4. So it can make americium divalent where it really isn't.", "The moments on americium are the spins alone, without the orbital moment. In trivalent americium, the usual kind, the orbital moment cancels the spin, so americium may really have no moment.", "r²SCAN puts the filled 5f levels of americium too high and the empty ones too low, so the real gap may be much wider than r²SCAN's, as it was by 1.5 to 2 eV in our tests of three dioxides.", "The ground state's two gaps alone don't show whether spin–orbit coupling has inverted the bands.", "With spin–orbit coupling a gap in r²SCAN is usually too narrow, unless the bands are inverted, so it needn't be nearer the real one than the gap without."], "caution": "Some of these results are doubtful; see the notes after them.", "values": {"magnetic_order": "ferromagnetic", "kind_of_order_is_decided_in_this_method": true, "net_moment_μB_per_formula_unit": 12.0, "magnetisation_T": 0.95, "site_moments_μB": {"Am": 5.4, "O1": -0.07}, "with_spin_orbit": {"sizes_of_spin_moments_μB": {"Am": 5.22}, "net_spin_moment_μB_per_formula_unit": 11.7}, "without_it_on_the_same_k_points": {"sizes_of_spin_moments_μB": {"Am": 5.4}, "net_spin_moment_μB_per_formula_unit": 12.0}, "list_of_orders": [{"order": "parallel spins", "energy_meV_per_magnetic_atom": 0}, {"order": "spins opposed in 1/4 of the Am–Am pairs at 3.74 Å and half at 6.47 Å", "energy_meV_per_magnetic_atom": 5.1}, {"order": "spins opposed in 1/3 of the Am–Am pairs at 3.74 Å and 2/3 at 6.47 Å", "energy_meV_per_magnetic_atom": 6.9}, {"order": "spins opposed in 2/3 of the Am–Am pairs at 3.74 Å and 2/3 at 6.47 Å", "energy_meV_per_magnetic_atom": 13.3}]}, "structure": {"origin_choice": 2, "cell": {"a": 10.571}, "sites": [["Am", "16c", 0, 0, 0], ["Sn", "16d", 0.5, 0.5, 0.5], ["O", "8a", 0.125, 0.125, 0.125], ["O", "48f", 0.4165, 0.125, 0.125]], "relaxed_in": "r²SCAN", "starting_structure": "a guess, made by putting other elements into another crystal's structure, with its cell estimated from like compounds, by learned potentials and a fit to DFT's volumes"}, "ground_state": {"method": "r²SCAN", "program": "dft", "energy_above_hull_meV_per_atom": 0}, "notes_on_the_results": {"notes": ["By their coarse meshes of k-points, the list's energies can be several meV off.", "This is the lowest state found from five collinear starts. The list's distances and energies, per Am, are from rougher runs with fewer k-points, on the structure relaxed from parallel spins. With the full k-points, and relaxed only where that promised a gain, the best other state lies 5.1 meV per Am higher. The list leaves out further states, from +13.8 up."]}}